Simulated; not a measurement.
{"formula": "Hf2TiPd3", "space_group": "Cmmm", "property": "magnetic moments under pressure", "method": {"name": "r²SCAN, from cells of slightly less and more volume with the shape and atoms relaxed, at 0 K", "program": "dft", "known_error": "In our tests of r²SCAN on three strongly magnetic metals, the net moment's fall with pressure was within 12% of the measured one in two of them, but three times too small in YFe₂, and in 29 crystals whose d ln m/d ln V was 1 or more, another meta-GGA found no magnetic order in half, and typically differed by a factor of two in the rest."}, "notes": ["The values leave out spin–orbit coupling.", "The remaining notes are on the crystal's structure and ground state.", "r²SCAN can give a metal moments that are too large, or that the real one lacks, and can choose the wrong order."], "caution": "The crystal's structure or ground state is in some doubt; see the notes after the results.", "values": {"log_moment_slope_with_log_volume": 0.99, "hydrostatic_bulk_modulus_GPa": 145}, "structure": {"cell": {"a": 4.511, "b": 13.964, "c": 3.349}, "sites": [["Hf", "4i", 0, 0.3419, 0], ["Ti", "2a", 0, 0, 0], ["Pd", "2c", 0.5, 0, 0.5], ["Pd", "4j", 0, 0.1798, 0.5]], "relaxed_in": "r²SCAN", "starting_structure": "a calculated one from the Alexandria database"}, "ground_state": {"method": "r²SCAN", "program": "dft", "energy_above_hull_meV_per_atom": 85, "magnetic_order": "antiferromagnetic"}, "notes_on_the_results": {"notes": ["With 2% less and more volume (steps of 0.02 in ln V), and the shape and atoms relaxed, in the same magnetic order, the pressure changes by +2.99 and −2.79 GPa, which is a bulk modulus of 145 GPa. Each 1% of volume changes a by 0.41%, b by 0.61% and c by −0.02%.", "The integral of the spin density's size, which is 0.31 μB per atom, changes by −2.13% when squeezed and by +1.82% when stretched, so d ln m/d ln V is 0.99.", "The remaining notes are on the crystal's structure and ground state.", "The crystal's relaxation moved far from the starting structure."]}, "run_times": {"this_property": ["r²SCAN relaxation in a fixed cell, 9 runs (12 atoms, 400 k-points, spin-polarised): from 52 s (2 steps) to 2.7 min (3 steps) on 16 vCPUs (Intel Xeon), summing to 14 min."]}}